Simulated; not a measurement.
{"formula": "C15H12N4O2", "space_group": "P-1", "property": "electric field gradients and quadrupole couplings", "method": {"name": "r²SCAN+rVV10", "program": "dft", "known_error": "In our tests on 74 crystals, 83 quadrupole couplings of various elements lay typically 10% from the measured ones, and within 25% four times in five, though small ones can be far off."}, "notes": ["The gradients are for atoms at rest. Vzz is the tensor's principal value of largest size. A coupling is the size of eQVzz/h, for the isotope's tabulated quadrupole moment Q (Stone, IAEA, INDC(NDS)-0833, 2021). A site's number counts its element's sites in the structure's order.", "Our tests had no ²H, and no ¹⁴N in a molecule. Where water or a CH₃, NH₃ or NH₄ group turns, a measured coupling is an average, and can be far smaller.", "The remaining notes are on the crystal's structure and ground state.", "In a crystal of molecules, the gap in r²SCAN+rVV10 was typically 35 to 45% narrower than by G₀W₀ in our tests."], "caution": "Some of these results are doubtful; see the notes after them.", "structure": {"cell": {"a": 6.923, "b": 9.415, "c": 9.834, "alpha": 82.93, "beta": 71.44, "gamma": 86.71}, "sites": [["C", "2i", 0.0146, 0.0277, 0.2856], ["C", "2i", 0.0308, 0.1262, 0.6962], ["C", "2i", 0.0188, 0.7774, 0.1978], ["C", "2i", 0.0597, 0.3567, 0.7327], ["C", "2i", 0.0618, 0.4931, 0.7744], ["C", "2i", 0.1556, 0.6023, 0.672], ["C", "2i", 0.2458, 0.4364, 0.4892], ["C", "2i", 0.2474, 0.5751, 0.5289], ["C", "2i", 0.356, 0.6611, 0.3991], ["C", "2i", 0.3812, 0.3115, 0.2614], ["C", "2i", 0.4085, 0.805, 0.3674], ["C", "2i", 0.4142, 0.5698, 0.2886], ["C", "2i", 0.4285, 0.2369, 0.8821], ["C", "2i", 0.4772, 0.3811, 0.8529], ["C", "2i", 0.4844, 0.145, 0.7736], ["H", "2i", 0.0079, 0.4907, 0.1137], ["H", "2i", 0.0336, 0.9303, 0.6102], ["H", "2i", 0.0614, 0.9139, 0.787], ["H", "2i", 0.1601, 0.7077, 0.7038], ["H", "2i", 0.1776, 0.0435, 0.2344], ["H", "2i", 0.2778, 0.3206, 0.1966], ["H", "2i", 0.3425, 0.1938, 0.9906], ["H", "2i", 0.3511, 0.2129, 0.3337], ["H", "2i", 0.3666, 0.8765, 0.4513], ["H", "2i", 0.4274, 0.4526, 0.9362], ["H", "2i", 0.4397, 0.0342, 0.8019], ["H", "2i", 0.4614, 0.6886, 0.8097], ["O", "2i", 0.137, 0.7108, 0.9719], ["O", "2i", 0.1944, 0.9273, 0.0048], ["N", "2i", 0.1341, 0.191, 0.5682], ["N", "2i", 0.1217, 0.8072, 0.0517], ["N", "2i", 0.1512, 0.3305, 0.5907], ["N", "2i", 0.3472, 0.4316, 0.3465]], "relaxed_in": "r²SCAN+rVV10", "starting_structure": "a measured one from the Crystallography Open Database"}, "values": {"sites": {"C1": {"Vzz_1e21_V_per_m2": 1.14, "asymmetry": 0.3}, "C2": {"Vzz_1e21_V_per_m2": 2.77, "asymmetry": 0.56}, "C3": {"Vzz_1e21_V_per_m2": 2.46, "asymmetry": 0.17}, "C4": {"Vzz_1e21_V_per_m2": -2.67, "asymmetry": 0.24}, "C5": {"Vzz_1e21_V_per_m2": 2.0, "asymmetry": 0.68}, "C6": {"Vzz_1e21_V_per_m2": 3.21, "asymmetry": 0.13}, "C7": {"Vzz_1e21_V_per_m2": -1.97, "asymmetry": 0.72}, "C8": {"Vzz_1e21_V_per_m2": 1.17, "asymmetry": 0.87}, "C9": {"Vzz_1e21_V_per_m2": 1.74, "asymmetry": 0.54}, "C10": {"Vzz_1e21_V_per_m2": 3.91, "asymmetry": 0.2}, "C11": {"Vzz_1e21_V_per_m2": 2.53, "asymmetry": 0.27}, "C12": {"Vzz_1e21_V_per_m2": -2.8, "asymmetry": 0.2}, "C13": {"Vzz_1e21_V_per_m2": 2.79, "asymmetry": 0.09}, "C14": {"Vzz_1e21_V_per_m2": 2.06, "asymmetry": 0.33}, "C15": {"Vzz_1e21_V_per_m2": 2.73, "asymmetry": 0.07}, "H1": {"Vzz_1e21_V_per_m2": 2.94, "asymmetry": 0.05, "isotope": "2H", "quadrupole_coupling_size_MHz": 0.203, "highest_NQR_line_MHz": 0.155}, "H2": {"Vzz_1e21_V_per_m2": 2.79, "asymmetry": 0.04, "isotope": "2H", "quadrupole_coupling_size_MHz": 0.193, "highest_NQR_line_MHz": 0.146}, "H3": {"Vzz_1e21_V_per_m2": 2.7, "asymmetry": 0.03, "isotope": "2H", "quadrupole_coupling_size_MHz": 0.186, "highest_NQR_line_MHz": 0.141}, "H4": {"Vzz_1e21_V_per_m2": 2.89, "asymmetry": 0.04, "isotope": "2H", "quadrupole_coupling_size_MHz": 0.2, "highest_NQR_line_MHz": 0.152}, "H5": {"Vzz_1e21_V_per_m2": 2.82, "asymmetry": 0.04, "isotope": "2H", "quadrupole_coupling_size_MHz": 0.195, "highest_NQR_line_MHz": 0.148}, "H6": {"Vzz_1e21_V_per_m2": 2.72, "asymmetry": 0.08, "isotope": "2H", "quadrupole_coupling_size_MHz": 0.188, "highest_NQR_line_MHz": 0.145}, "H7": {"Vzz_1e21_V_per_m2": 2.91, "asymmetry": 0.06, "isotope": "2H", "quadrupole_coupling_size_MHz": 0.201, "highest_NQR_line_MHz": 0.154}, "H8": {"Vzz_1e21_V_per_m2": 2.73, "asymmetry": 0.09, "isotope": "2H", "quadrupole_coupling_size_MHz": 0.189, "highest_NQR_line_MHz": 0.146}, "H9": {"Vzz_1e21_V_per_m2": 2.89, "asymmetry": 0.07, "isotope": "2H", "quadrupole_coupling_size_MHz": 0.199, "highest_NQR_line_MHz": 0.153}, "H10": {"Vzz_1e21_V_per_m2": 2.91, "asymmetry": 0.08, "isotope": "2H", "quadrupole_coupling_size_MHz": 0.201, "highest_NQR_line_MHz": 0.155}, "H11": {"Vzz_1e21_V_per_m2": 2.86, "asymmetry": 0.06, "isotope": "2H", "quadrupole_coupling_size_MHz": 0.197, "highest_NQR_line_MHz": 0.151}, "H12": {"Vzz_1e21_V_per_m2": 2.61, "asymmetry": 0.08, "isotope": "2H", "quadrupole_coupling_size_MHz": 0.18, "highest_NQR_line_MHz": 0.139}, "O1": {"Vzz_1e21_V_per_m2": -20.8, "asymmetry": 0.95, "isotope": "17O", "quadrupole_coupling_size_MHz": 12.9, "highest_NQR_line_MHz": 3.43}, "O2": {"Vzz_1e21_V_per_m2": -21.1, "asymmetry": 0.87, "isotope": "17O", "quadrupole_coupling_size_MHz": 13.1, "highest_NQR_line_MHz": 3.53}, "N1": {"Vzz_1e21_V_per_m2": 9.55, "asymmetry": 0.73, "Vzz_axis": "at 56° to its shortest bond (to C)", "isotope": "14N", "quadrupole_coupling_size_MHz": 4.72, "highest_NQR_line_MHz": 4.4}, "N2": {"Vzz_1e21_V_per_m2": 1.7, "asymmetry": 0.93, "Vzz_axis": "at 31° to its shortest bond (to O)", "isotope": "14N", "quadrupole_coupling_size_MHz": 0.841, "highest_NQR_line_MHz": 0.825}, "N3": {"Vzz_1e21_V_per_m2": -5.92, "asymmetry": 0.47, "Vzz_axis": "at 90° to its shortest bond (to C)", "isotope": "14N", "quadrupole_coupling_size_MHz": 2.93, "highest_NQR_line_MHz": 2.54}, "N4": {"Vzz_1e21_V_per_m2": -8.11, "asymmetry": 0.15, "Vzz_axis": "at 90° to its shortest bond (to C)", "isotope": "14N", "quadrupole_coupling_size_MHz": 4.01, "highest_NQR_line_MHz": 3.16}}}, "ground_state": {"method": "r²SCAN+rVV10", "program": "dft", "energy_above_hull_meV_per_atom": 304, "magnetic_order": "none"}, "notes_on_the_results": {"notes": ["By Löwdin's projections, N1's p orbital along the axis of Vzz holds 0.95 electrons, and the two across it 1.42 each on average; N3's p orbital along the axis of Vzz holds 1.44 electrons, and the two across it 1.15 each on average; N4's p orbital along the axis of Vzz holds 1.54 electrons, and the two across it 1.18 each on average. These counts move charge from anions to cations, so they compare only between sites with like neighbours, and to about 0.03 electron. In our tests such counts followed large changes of a gradient, but not always those of about 10%.", "Where the asymmetry is near 1, Vzz's sign and axis say little.", "The remaining notes are on the crystal's structure and ground state.", "Its volume ends 7% smaller than in the measured structure from which it began. The calculation leaves out thermal and zero-point expansion."]}, "run_times": {"this_property": ["r²SCAN+rVV10 single point with electric field gradients (66 atoms, 80 k-points): 29 s on 16 vCPUs (AMD EPYC).", "r²SCAN+rVV10 single point (66 atoms, 80 k-points): 56 s on 16 vCPUs (Intel Xeon).", "Together these used 23 vCPU-minutes."]}}